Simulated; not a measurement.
{"title": "Selective deposition: the packing of a layer of aniline on α-cristobalite SiO₂(101) with 4.9 Cl per nm²", "series": [{"series": "Selective deposition: a layer of aniline on each surface", "what_changes": "the surface"}, {"series": "Selective deposition: a layer of each inhibitor on α-cristobalite SiO₂(101) with 4.9 Cl per nm²", "what_changes": "the inhibitor"}], "layer": "a layer of C₆H₆N from aniline, held by N–Si bonds, in place of some of the face's Cl", "equation": "aniline + Cl* → C₆H₆N* + HCl", "notation": "A star marks what is bound to the surface.", "method": {"slab": "The slab was cut from the bulk crystal, with two sheets of tetrahedra. Its lowest layers are held at the bulk's places, and their cut bonds are capped with H. Its top was annealed with the learned potential PET-MAD-S 1.6, and r²SCAN+rVV10 then chose among several forms. For this record DFT relaxed all but the 40 held atoms of the slab's 104 (Si₃₂H₈O₅₆Cl₈), in a periodic cell of 12.86 by 12.86 Å at 99° (1.63 nm²) that is 27.5 Å high.", "dft": "Plane-wave PAW DFT, with a cutoff of 540 eV (around which the plane waves fade out), the Γ point alone, Gaussian smearing of 0.01 eV and a dipole correction. Each gas is one molecule in a box, at the same cutoff. Structures were converged on r²SCAN+rVV10's own forces, nearly always to 0.04 eV/Å, and to 0.1 unless a doubt says otherwise, by our optimiser, in which a learned potential only chooses the next point. Each energy is then a single point with a search for lower electronic states, magnetic ones included. The values in HSE06-D3(BJ), optB88-vdW, rev-vdW-DF2 and ωB97M-V are such single points on r²SCAN+rVV10's structures, and not those methods' own minima or saddles.", "form": "Its form is the product of a first reaction on the clean face: condensation of its N–H with the face's Cl.", "search": "Molecules were added one at a time, from 621 starts in all, which the potential PET-MAD (PET-MAD-S 1.6, learned from r²SCAN without spin), with D3(BJ) added, relaxed and ranked. In that search each took the lowest site that was left, and the earlier ones kept theirs, though DFT may have preferred other sites at each coverage. The best were also annealed from 450 K with a second learned potential. At each listed coverage DFT took a few steps from the best few of each search, and relaxed the lowest. A lower packing may exist."}, "known_errors": ["This method's transition states missed our check against measurements: r²SCAN+rVV10 put 18 of 19, mostly of small molecules on silicon and metals, lower against the gas than experiments do, and was off by 0.38 eV on average (76% of their mean size, or 3.7 decades in a rate at 250 °C), and rev-vdW-DF2 by 0.30 eV (59%). A second check judged r²SCAN+rVV10's mean errors by pass marks that we fixed beforehand. Its measurements are mostly of small molecules, and its desorptions mostly of weakly bound ones, near 200 K. The 55 free-energy barriers to desorption from metals were 22% off, mostly too high, which passes, but is no better than guessing one value for all (rev-vdW-DF2 was 30% off, mostly too low, and misses). Without Au and Ag r²SCAN+rVV10's error is 32%, which would miss. The 31 on bare oxides and graphite were 18% off, which passes (rev-vdW-DF2 was 29% off, and misses). The 20 prefactors of desorption were 1.5 decades off, mostly too high, which only just passes, but is no better than guessing one value for all. The 16 free-energy barriers to a first reaction on metals were 26% off, mostly too low, which misses (rev-vdW-DF2 was 26% off, mostly too low, and misses). The 14 free-energy barriers to a layer's decomposition on metals were 51% off, mostly too high, which misses, and is no better than guessing one value for all (rev-vdW-DF2 was 50% off, and misses). The worst was four times too high, in a perfect layer that left its fragments no free site, and 3 more layers gave no value. The 10 chances that a precursor reacts at a collision were 4.2 decades off, too high in 8, which misses, and is no better than guessing one value for all (rev-vdW-DF2 was 4.0 decades off, too high in 8, and misses). About half of those references are our estimates from the dose that saturates a face, whereas the calculation is for its best site. The 12 chances that H₂ or CH₄ reacts at a collision with a metal were 1.6 decades off, too high in 12, which passes (rev-vdW-DF2 was 1.0 decades off, too high in 10, and passes). The 43 full layers' densities were 27% off, which misses. On metals the outcome was right for 42 of 43 molecules that react on heating, and 18 of 27 that leave whole, which misses. Another 5 of its slowest cases hadn't ended. No rate was checked for a precursor of Mo, Ru or Hf, on a native oxide, or for any precursor on a layer.", "Of 30 random early layers that were searched again, twice as hard and from another seed, 28 (nine on conductors) were compared in r²SCAN+rVV10, as the other two had since been given another form. The full layer's count changed in 10 (36%), by one molecule in seven and by two in three, so its density is rough. At the same coverage the mean energy of adding moved by 0.05 eV on average (4% of its mean size), either way. The first molecule's moved by over 0.1 eV in five, and by 0.69 eV (32%) at most.", "Every molecule takes one form, that of the first on the clean face, and counts only if it lies about as close to the face as that. Later reactions, such as further bonds to the face or cross-links, are left out, as are the barriers to adding each molecule. The cell holds a whole number of molecules, so the density comes in steps of 0.61 per nm². A real layer has disorder and gaps that so small a cell can't show.", "Energies are electronic ones, extrapolated to no smearing, with no zero-point, thermal or entropy terms and no spin–orbit coupling. They hold for this slab and coverage, and the slab's size wasn't varied for this case.", "These are calculated steps on ideal slabs, and no forecast of whether or where a film grows, even where the methods agree. A rule that we built on such steps called 22 of 50 published cases of selective deposition rightly (44%), where always saying “no selectivity” gets 25."], "coverages": {"about": "An energy of adding is the equation's, for each molecule that was added since the row before, and is negative where that is favourable. Heights are those of each molecule's top atom above the clean face's four highest heavy atoms. The hidden share and the widest opening (a circle's diameter) are of the molecules' van der Waals spheres, seen from straight above. The spacing is the mean distance to the nearest molecule's foot. Charges are Bader's, for each molecule's largest fragment. All but the energies are r²SCAN+rVV10's.", "in_order": [{"molecules": 0, "per_nm2": 0.0, "dipole_e_Å": -0.64, "levels_from_the_vacuum_eV": {"highest_filled": -8.57, "lowest_empty": -1.79}}, {"molecules": 1, "per_nm2": 0.6, "energy_of_adding_eV": {"r²SCAN+rVV10": 0.1, "rev-vdW-DF2": 0.1, "optB88-vdW": -0.01, "HSE06-D3(BJ)": 0.05, "ωB97M-V": 0.02}, "bonds_to_the_face": {"N–Si": {"for_each_molecule": 1.0, "mean_Å": 1.69}}, "heights_Å": [3.9], "spacing_Å": 12.9, "hidden_share": 0.16, "widest_opening_Å": 10.8, "charge_e": -0.79, "dipole_e_Å": -0.52, "levels_from_the_vacuum_eV": {"highest_filled": -5.58, "lowest_empty": -1.67}}, {"molecules": 2, "per_nm2": 1.2, "bonds_to_the_face": {"N–Si": {"for_each_molecule": 1.0, "mean_Å": 1.69}}, "heights_Å": [3.0, 4.0], "spacing_Å": 6.0, "hidden_share": 0.34, "widest_opening_Å": 7.5, "charge_e": -0.79, "dipole_e_Å": -0.45, "levels_from_the_vacuum_eV": {"highest_filled": -5.42, "lowest_empty": -1.59}}, {"molecules": 3, "per_nm2": 1.8, "bonds_to_the_face": {"N–Si": {"for_each_molecule": 1.0, "mean_Å": 1.69}}, "heights_Å": [2.8, 3.7, 3.9], "spacing_Å": 4.1, "hidden_share": 0.5, "widest_opening_Å": 6.3, "charge_e": -0.79, "dipole_e_Å": -0.32, "levels_from_the_vacuum_eV": {"highest_filled": -5.35, "lowest_empty": -1.45}}, {"molecules": 4, "per_nm2": 2.5, "bonds_to_the_face": {"N–Si": {"for_each_molecule": 1.0, "mean_Å": 1.7}}, "heights_Å": [3.0, 3.6, 3.7, 4.1], "spacing_Å": 3.5, "hidden_share": 0.62, "widest_opening_Å": 6.2, "charge_e": -0.79, "dipole_e_Å": -0.18, "levels_from_the_vacuum_eV": {"highest_filled": -5.38, "lowest_empty": -1.3}}, {"molecules": 5, "per_nm2": 3.1, "bonds_to_the_face": {"N–Si": {"for_each_molecule": 1.0, "mean_Å": 1.7}}, "heights_Å": [3.8, 4.1, 4.1, 4.2, 4.2], "spacing_Å": 3.8, "hidden_share": 0.68, "widest_opening_Å": 3.6, "charge_e": -0.79, "dipole_e_Å": -0.1, "levels_from_the_vacuum_eV": {"highest_filled": -5.11, "lowest_empty": -1.21}}, {"molecules": 6, "per_nm2": 3.7, "bonds_to_the_face": {"N–Si": {"for_each_molecule": 1.0, "mean_Å": 1.7}}, "heights_Å": [3.7, 3.9, 4.1, 4.2, 4.2, 4.2], "spacing_Å": 3.4, "hidden_share": 0.79, "widest_opening_Å": 3.4, "charge_e": -0.79, "dipole_e_Å": 0.03, "levels_from_the_vacuum_eV": {"highest_filled": -5.04, "lowest_empty": -1.18}}, {"molecules": 7, "per_nm2": 4.3, "bonds_to_the_face": {"N–Si": {"for_each_molecule": 1.0, "mean_Å": 1.71}}, "heights_Å": [4.0, 4.1, 4.2, 4.2, 4.2, 4.2, 4.3], "spacing_Å": 3.5, "hidden_share": 0.89, "widest_opening_Å": 3.0, "charge_e": -0.79, "dipole_e_Å": 0.1, "levels_from_the_vacuum_eV": {"highest_filled": -4.94, "lowest_empty": -1.16}}, {"molecules": 8, "per_nm2": 4.9, "is": "the full layer", "bonds_to_the_face": {"N–Si": {"for_each_molecule": 1.0, "mean_Å": 1.71}}, "heights_Å": [4.0, 4.0, 4.1, 4.1, 4.2, 4.2, 4.2, 4.2], "spacing_Å": 3.4, "hidden_share": 0.97, "widest_opening_Å": 0.5, "charge_e": -0.8, "dipole_e_Å": 0.23, "levels_from_the_vacuum_eV": {"highest_filled": -4.98, "lowest_empty": -1.1}}]}, "full_layer": {"criterion": "By our own criterion the layer is full once further molecules would each gain over 0.5 eV less than the first, on average. That is the least limit that we use.", "molecules": 8, "per_nm2": 4.9, "beyond": "The search saw no open site left of the sort that this form needs.", "count_by_each_method_among_the_listed_coverages": {"r²SCAN+rVV10": 8, "rev-vdW-DF2": 8, "optB88-vdW": 8, "HSE06-D3(BJ)": 8, "ωB97M-V": 8}}, "values": [{"quantity": "the energy of adding the first molecule", "eV": {"r²SCAN+rVV10": 0.1, "rev-vdW-DF2": 0.1, "optB88-vdW": -0.01, "HSE06-D3(BJ)": 0.05, "ωB97M-V": 0.02}, "agreement": "The slab's 5 methods with dispersion lie on both sides of zero, and span 0.11 eV, or 110% of r²SCAN+rVV10's value."}, {"quantity": "the mean energy of adding a molecule, up to the full layer", "eV": {"r²SCAN+rVV10": -0.03, "rev-vdW-DF2": -0.02, "optB88-vdW": -0.18, "HSE06-D3(BJ)": -0.09, "ωB97M-V": -0.16}, "agreement": "The slab's 5 methods with dispersion agree on the sign, and span 0.16 eV."}], "structure": {"about": "The full layer as r²SCAN+rVV10 relaxed it, in Å, without the hydrogens on carbon. The vacuum lies along +z.", "cell_in_the_plane": [[12.86, 0.0], [-2.05, 12.69]], "molecules": ["N -0.51 5.38 14.43; C 0.39 5.32 15.51; C -0.12 5.35 16.81; C 0.74 5.26 17.90; C 2.11 5.16 17.72; C 2.61 5.13 16.42; C 1.77 5.21 15.32; H -1.48 5.39 14.73", "N 8.51 8.50 14.35; C 9.25 8.45 15.55; C 8.56 8.39 16.76; C 9.24 8.29 17.96; C 10.63 8.26 17.98; C 11.32 8.33 16.77; C 10.65 8.42 15.56; H 7.51 8.45 14.53", "N 8.94 4.85 13.97; C 9.07 4.22 15.21; C 9.09 2.83 15.36; C 9.25 2.26 16.62; C 9.36 3.06 17.75; C 9.33 4.44 17.61; C 9.20 5.01 16.36; H 8.80 5.86 14.06", "N 12.64 1.72 13.95; C 12.76 1.13 15.22; C 12.38 1.87 16.34; C 12.53 1.36 17.62; C 13.08 0.09 17.81; C 13.46 -0.65 16.70; C 13.32 -0.14 15.42; H 12.32 2.69 14.02", "N 5.20 8.06 13.95; C 5.34 7.46 15.22; C 4.96 8.20 16.35; C 5.13 7.67 17.63; C 5.67 6.40 17.80; C 6.04 5.67 16.69; C 5.89 6.19 15.41; H 4.88 9.02 14.04", "N 4.88 11.72 14.42; C 5.77 11.65 15.51; C 5.26 11.68 16.81; C 6.11 11.59 17.90; C 7.48 11.48 17.72; C 7.99 11.46 16.43; C 7.15 11.54 15.33; H 3.91 11.73 14.72", "N 3.10 2.15 14.35; C 3.82 2.10 15.55; C 3.11 2.06 16.76; C 3.78 1.96 17.96; C 5.17 1.91 18.00; C 5.87 1.97 16.80; C 5.22 2.06 15.58; H 2.10 2.11 14.51", "N 1.48 11.20 13.97; C 1.61 10.57 15.22; C 1.70 11.37 16.36; C 1.84 10.80 17.62; C 1.92 9.42 17.76; C 1.85 8.62 16.62; C 1.68 9.18 15.36; H 1.33 12.20 14.06"], "atoms_of_the_face_that_they_are_bonded_to": "Si 5.03 7.40 12.38; Si 1.30 10.57 12.39; Si 8.75 4.22 12.39; Si 12.48 1.06 12.38; Si 5.14 12.30 12.84; Si 3.46 2.79 12.81; Si 8.87 9.13 12.81; Si -0.26 5.96 12.84"}, "notes_on_the_results": {"doubts": ["By r²SCAN+rVV10 this form wouldn't be taken up in 100 s at 100 Pa and then stay for a second, between 100 and 300 °C, so the layer may not form."]}, "run_times": ["search for a layer's packing with the learned potential PET-MAD and D3(BJ), 9 runs (117 to 221 atoms): 2 to 528 s each on 32 vCPUs (AMD EPYC, Intel Xeon).", "r²SCAN+rVV10 relaxation, with the learned potential PET-MAD choosing the steps, 3 runs (104 to 188 atoms): 58 to 121 s each on 16 vCPUs (AMD EPYC, Intel Xeon).", "r²SCAN+rVV10 single point, with a search for lower electronic states, 11 runs (104 to 200 atoms): 57 to 501 s each on 16 vCPUs (AMD EPYC, Intel Xeon).", "anneals by molecular dynamics, and relaxations with a learned potential, and not DFT, 8 runs (116 to 200 atoms): 119 to 171 s each on one shared H100.", "r²SCAN+rVV10 start of a relaxation, with the learned potential PET-MAD choosing the steps, 39 runs (116 to 200 atoms): 27 to 270 s each on 16 vCPUs (AMD EPYC, Intel Xeon).", "r²SCAN+rVV10 relaxation of a molecule in the DFT code, with the learned potential PET-MAD choosing the steps, 2 runs (2 to 14 atoms): 16 to 20 s each on 8 vCPUs (AMD EPYC).", "r²SCAN+rVV10 single point of a molecule in the DFT code, with a search for lower electronic states, 2 runs (2 to 14 atoms): 23 to 36 s each on 8 vCPUs (AMD EPYC).", "search for a layer's weakest molecule with the learned potential PET-MAD and D3(BJ) (208 atoms): 129 s on 16 vCPUs (AMD EPYC).", "rev-vdW-DF2 single point, with a search for lower electronic states, 10 runs (104 to 200 atoms): 38 to 173 s each on 16 vCPUs (AMD EPYC, Intel Xeon).", "optB88-vdW single point, with a search for lower electronic states, 10 runs (104 to 200 atoms): 72 to 175 s each on 16 vCPUs (AMD EPYC, Intel Xeon).", "HSE06-D3(BJ) single point, with a search for lower electronic states, 10 runs (104 to 200 atoms): 190 to 1,131 s each on 16 vCPUs (AMD EPYC, Intel Xeon).", "ωB97M-V single point, with a search for lower electronic states, 10 runs (104 to 200 atoms): 389 to 2,240 s each on 16 vCPUs (AMD EPYC, Intel Xeon).", "rev-vdW-DF2 single point of a molecule in the DFT code, with a search for lower electronic states, 2 runs (2 to 14 atoms): 19 to 25 s each on 8 vCPUs (AMD EPYC, Intel Xeon).", "optB88-vdW single point of a molecule in the DFT code, with a search for lower electronic states, 2 runs (2 to 14 atoms): 13 to 20 s each on 8 vCPUs (AMD EPYC, Intel Xeon).", "HSE06-D3(BJ) single point of a molecule in the DFT code, with a search for lower electronic states, 2 runs (2 to 14 atoms): 25 to 27 s each on 8 vCPUs (AMD EPYC, Intel Xeon).", "ωB97M-V single point of a molecule in the DFT code, with a search for lower electronic states, 2 runs (2 to 14 atoms): 62 to 63 s each on 8 vCPUs (AMD EPYC, Intel Xeon)."]}